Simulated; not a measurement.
{"formula": "SrAcCoO4", "space_group": "Ama2", "property": "relaxed structure and formation energy", "method": {"name": "r²SCAN+U (U = 2.3 eV on Co)", "program": "dft", "known_error": "On oxides and halides with a U in our tests, it missed measured formation enthalpies by 0.03 eV per atom and volumes by 1% on average."}, "notes": ["A learned potential took the relaxation's first steps, and DFT finished it. No distortion of lower symmetry was looked for, except any that an order of spins or orbitals brings, so the crystal may be unstable against one.", "The values with spin–orbit coupling rest on a further run, with no atom moved and the spins started along c. All the others leave it out.", "The hull is built from a list of measured and predicted phases of these elements, in the same method. Most of those were relaxed by a learned potential and then loosely by DFT, which in a few left the potential's cell as it was.", "The energies of the metals with a U, and of O₂, F₂ and Cl₂, each have a shift that is fitted to measured formation enthalpies.", "The states at the Fermi level are averaged over about 0.1 eV.", "A label such as O1 counts that element's sites, in the structure's order.", "The formation energy is relative to fcc Sr (ferromagnetic in r²SCAN, unlike the real metal; the moments lower that metal by about 8 meV per Sr atom), Co's fitted energy, fcc Ac and O₂'s fitted energy.", "Actinium has no stable isotope, so this crystal is radioactive.", "r²SCAN+U can choose the wrong magnetic order, or give one to a crystal that really has none.", "With a U, an order of the d orbitals can distort a crystal far more than it really does."], "caution": "Some of these results are doubtful; see the notes after them.", "structure": {"cell": {"a": 5.473, "b": 12.827, "c": 5.477}, "sites": [["Sr", "4b", 0.25, 0.1086, 0], ["Co", "4b", 0.25, 0.251, 0.4995], ["Ac", "4b", 0.25, 0.3882, 0.9959], ["O", "4b", 0.25, 0.084, 0.4959], ["O", "4b", 0.25, 0.4122, 0.5017], ["O", "8c", 0.0005, 0.2511, 0.2493]], "relaxed_in": "r²SCAN+U (U = 2.3 eV on Co)", "before_relaxation": {"source": "a guess, made by putting other elements into another crystal's structure, and relaxing or resizing it with learned potentials", "space_group": "Cmcm", "cell": {"a": 5.435, "b": 12.633, "c": 5.452}, "sites": [["Sr", "4c", 0, 0.1083, 0.25], ["Co", "4c", 0, 0.7505, 0.25], ["Ac", "4c", 0, 0.387, 0.25], ["O", "4c", 0, 0.5889, 0.25], ["O", "4c", 0, 0.9078, 0.25], ["O", "8d", 0.25, 0.25, 0]]}}, "values": {"formation_energy_eV_per_atom": -2.691, "energy_above_hull_meV_per_atom": 5, "band_gap_eV": 0.0, "states_at_fermi_level_per_eV_per_atom": 0.11, "unenhanced_sommerfeld_coefficient_mJ_per_K2_per_mol_of_atoms": 0.27, "density_g_per_cm3": 7.56, "volume_Å3_per_atom": 13.73, "magnetic_order": "ferromagnetic", "kind_of_order_is_decided_in_this_method": true, "net_moment_μB_per_formula_unit": 2.0, "formation_energy_with_spin_orbit_eV_per_atom": -2.689, "band_gap_with_spin_orbit_eV": 0.0, "states_at_fermi_level_with_spin_orbit_per_eV_per_atom": 0.11, "dimensions_of_bonding": 3, "is_polar": false, "nearest_neighbours_Å": {"Co–O": 1.93, "Ac–O": 2.51, "Sr–O": 2.52}, "neighbours": {"Sr": "9 O at 2.52 to 2.78 Å", "Co": "6 O at 1.93 to 2.14 Å [CoO₆ octahedron, uneven bonds]", "Ac": "9 O at 2.51 to 2.79 Å", "O1": "1 Co at 2.14 Å, 3 Ac (1 at 2.51 and 2 at 2.76 Å) and 2 Sr at 2.73 and 2.78 Å", "O2": "1 Co at 2.07 Å, 3 Sr (1 at 2.52 and 2 at 2.75 Å) and 2 Ac at 2.72 and 2.79 Å", "O3": "2 Co at 1.93 and 1.94 Å (179° apart), 2 Ac at 2.62 and 2.63 Å and 2 Sr at 2.65 and 2.66 Å"}, "shortest_distances_of_other_pairs_Å": {"Co–Ac": 3.24, "Sr–Co": 3.28, "Sr–Ac": 3.59, "Co–Co": 3.87, "Sr–Sr": 3.91, "Ac–Ac": 3.96}, "lowest_mixture_of_other_formulas": [{"formula": "AcCoO3", "space_group": "C2/c", "share_of_atoms": 0.714, "formation_energy_eV_per_atom": -2.548, "structure_is_by_analogy": true}, {"formula": "SrO", "space_group": "Fm-3m", "share_of_atoms": 0.286, "formation_energy_eV_per_atom": -3.05, "structure_is_from": "the Materials Project"}], "energy_above_that_mixture_meV_per_atom": 0}, "notes_on_the_results": {"notes": ["The crystal's structure is within 0.1 Å of space group Cmcm.", "The crystal's relaxation began in space group Cmcm with 14 atoms in the primitive cell, and didn't keep that symmetry.", "Through its 9 O, Sr shares faces with 4 Co and 5 Ac, edges with 2 Sr and 2 Ac, and corners with 8 Sr and 1 Co. Through its 6 O, Co shares faces with 4 Sr and 4 Ac, and corners with 1 Sr, 4 Co (Co–O–Co 179°) and 1 Ac. Through its 9 O, Ac shares faces with 5 Sr and 4 Co, edges with 2 Sr and 2 Ac, and corners with 1 Co and 8 Ac.", "The crystal lies 5 meV per atom above another structure of this formula, one built by analogy with a form of SrLaCoO₄, in space group Fmm2. That structure has a formation energy of −2.696 eV per atom and 13.9 Å³ per atom, and is listed with 7 atoms in its primitive cell. On its own mesh of k-points, that structure's gap is 1.4 eV in r²SCAN+U (a full calculation may find another magnetic order, and a gap that differs by about 1 eV).", "Occupations of the d shells' natural orbitals, out of 1 for each spin, with U = 2.3 eV on Co: Co, majority 1.00 × 2, 0.99, 0.86, 0.80 and minority 0.99 × 2, 0.22, 0.20, 0.11.", "The electrons with a U may settle in several states, and this is the lowest that a search found in this cell. The orbitals with a U have less symmetry than the starting structure, and the atoms were free to follow.", "It has no gap, as the valence and conduction bands overlap, by at least 0.24 eV.", "With spin–orbit coupling it has no gap, as the valence and conduction bands, of both spins together, overlap by at least 0.24 eV. Without it there is none, as they overlap by at least 0.24 eV. The two overlaps come from different k-points, so a change in them needn't all be the coupling's.", "The crystal comes out as a metal with its U, which suits insulators: a U favours moments, and an order of charges or orbitals that would open a gap can be missed."]}, "run_times": {"relaxation_and_ground_state": ["The learned potential PET-OMat, first guess at the structure, which DFT may not use (14 atoms): 9 s on 4 vCPUs (AMD EPYC).", "r²SCAN+U single point, 25 runs (14 atoms): from 25 s (120 k-points, light settings) to 5.7 min (75 k-points, spin-polarised) on 4 vCPUs (Intel Xeon), summing to 35 min.", "r²SCAN+U single point, 10 runs (spin-polarised, light settings): from 30 s (14 atoms, 120 k-points) to 12 min (56 atoms, 64 k-points) on 16 vCPUs (Intel Xeon), summing to 29 min.", "r²SCAN+U search for the lowest filling of the orbitals, 3 runs (14 atoms, 3×3×3 k-mesh, spin-polarised, light settings): 52 s to 5.2 min each on 4 vCPUs (Intel Xeon), summing to 10 min.", "r²SCAN+U relaxation, 6 runs: from 1.9 min (14 atoms, 200 k-points, 9 steps) to 23 min (28 atoms, 252 k-points, spin-polarised, 5 steps) on 16 vCPUs (Intel Xeon), summing to 50 min.", "r²SCAN+U single point with band energies, 5 runs (14 atoms, 504 k-points, spin-polarised): from 1.9 min (bands at 86 k-points) to 7.2 min (bands at 623 k-points) on 16 vCPUs (Intel Xeon), summing to 19 min.", "r²SCAN+U single point with density of states (14 atoms, 162 k-points, 1,296-point k-mesh for the density of states, spin-polarised): 1.9 min on 16 vCPUs (Intel Xeon).", "r²SCAN+U+SOC single point with density of states (14 atoms, 162 k-points, 1,296-point k-mesh for the density of states): 9.8 min on 16 vCPUs (Intel Xeon).", "r²SCAN+U+SOC single point with band energies (14 atoms, 162 k-points, bands at 19 k-points): 4.4 min on 16 vCPUs (Intel Xeon).", "Together these used 34 vCPU-hours."]}}